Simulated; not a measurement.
{"series": "Trapped holes in amorphous Ga–Zn oxide (Ga:Zn = 1:5)", "what_changes": "the site", "about": "These values are gathered from the members' own records, and the series may have further members that aren't given here. A pair of members is compared in the methods that have both. The methods disagree on it if two put it in opposite orders, each by more than any stated margin, and it's otherwise too close to tell if one is within that margin. Signs are counted likewise. A percentage is null where the mean size is within the margin. Agreement between methods doesn't show that they're right.", "quantities": [{"quantity": "the level (+2/0) from the conduction edge, in eV", "methods_and_checks": ["Plane-wave PAW DFT in our DFT code, in periodic amorphous cells of about 72 metal atoms that a learned potential quenched and r²SCAN relaxed. r²SCAN found the structures, and the hybrids are single points there. DD-PBE0 has 1/ε∞ of exact exchange, and HISS is a double range-separated hybrid. Each site is an O that was chosen for having the largest share of its cell's highest filled level in r²SCAN. \"HSE06, relaxed\" is no single point, but has each structure converged again in HSE06. At each charge DFT relaxed starting structures about the site. Where a first round of those gave a form of the wanted sort, with an even number of electrons, a learned potential proposed more. The lowest form of that sort was taken, which needn't be the lowest in the cell. Where hops were searched, it then settled, step by step, into any lower minimum that it reaches with its charge kept, either over less than 0.2 eV or, if that minimum is no hop away, by a way no higher than its lowest hop. The film wasn't annealed about it. No atom comes or goes, and charge 0 is the perfect film. At +2 two O are bonded, as a peroxide. The first starts lay within about 3.5 Å of the chosen O, and were followed wherever they relaxed to. At +1 one hole is trapped, within 4.2 Å of the chosen O, and may lie on other atoms. A single hole counts as trapped if two atoms have at least 0.45 of its spin in r²SCAN, by Hirshfeld's moments. r²SCAN tends to spread a hole, and to distort the film too little about it. It may find none where a hybrid would, and the hybrids' single points may bind one too weakly. That, or a missed form, would make the correlation energy U too low. So a hole was also relaxed in HSE06 directly, with the metals pushed back from one O near the defect, and the spin set there. It began from r²SCAN's lowest minimum, or from the form with no hole, and r²SCAN's starts may include its result. In \"HSE06, relaxed\", levels and comparisons between sites take the lower of the two forms, unless that hole went over 4.2 Å away. Where it's over 0.1 eV the lower, those comparisons leave out the other methods' values that involve this charge, as a film's means always do. They leave out those values in every method where HSE06's hole didn't stay at the defect, and r²SCAN's lies over 0.2 eV above one that spread or went elsewhere. A formation energy has the Fermi level at the same method's conduction edge and has Kumagai and Oba's correction for a charge's images. A level (q/q′) is the Fermi level at which those charges' lowest forms tie. Unless they say otherwise, levels are counted from the same method's conduction edge in the perfect cell, with its atoms at rest, so a positive one is in the band. The valence edge is that cell's highest filled level, and a level under it means that the holes would rather be in the band. Two charges' forms may lie at different places, and what is calculated from both then includes the energy of that move. A site that has no such form, as one that traps nothing, has no value. At 30 sites of ten such defects in three compositions, r²SCAN's search was repeated with up to twice the starts and other random shakes. Of their 55 forms, 51 kept their energy within 0.05 eV. The other four differed by 0.3 to 0.5 eV (20 to 35% of r²SCAN's mean gap), two each way, so a search can miss a lower form. In cells four times as large, relaxed again in r²SCAN at the lower cutoff and with no new search, 55 formation energies moved by 0.13 eV, and 39 levels by 0.12 (root mean squares; both about 9% of that gap). Those of charged added O, of two holes and of two trapped electrons moved by up to 0.5. One lone hole spread further there. At the same structures, 16 r²SCAN levels differed in VASP by 0.04 eV, and 47 formation energies by 0.08 (root mean squares; 3 and 6% of that gap). From each method's conduction edge, 27 two-electron levels of added O, and of N, F or Cl in an O's place, lay on average 0.60 eV higher in r²SCAN than in the RPA with G₀W₀'s edge, and 0.42 higher in HSE06 (20 and 14% of G₀W₀'s gap). DD-PBE0's and HISS's differed from the RPA's by 2 and 4% of it (root mean squares). No energy or level of this defect in an amorphous film was compared with a measurement, so those and their trends with composition are unchecked. We found no sound measured energy of a peroxide of In, Ga or Zn. In crystals, the enthalpies of making Li₂O₂, SrO₂ and BaO₂ from their metals' oxides and O₂ were compared with measured ones, at 298 K and with r²SCAN's harmonic modes. HSE06's were too high by 0.29 eV for each added O (a root mean square; 49% of their size), which misses our bar of 0.2 eV, DD-PBE0's by 49%, HISS's by 41% and r²SCAN's by 27%. HSE06's changes between metals were off by 17% of the measured changes, within our bar of 50%. In crystalline β-Ga₂O₃ a spin resonance is put down to a hole that traps itself on one O, though that is disputed. r²SCAN's search found none there, which is a miss. HSE06's direct relaxation was added after that, and so doesn't count, but traps one, with its level 0.14 eV (3% of the gap) over the valence edge. HSE06's gap of amorphous InGaZnO₄ is 21% under measured ones, and DD-PBE0's and HISS's are 8 to 9% over."], "members": [{"member": "cell 1, site 112", "r²SCAN": -1.65, "HSE06": -1.92, "DD-PBE0": -2.39, "HISS": -2.35, "HSE06, relaxed": -1.91}, {"member": "cell 2, site 106", "r²SCAN": -1.5, "HSE06": -1.77, "DD-PBE0": -2.24, "HISS": -2.25, "HSE06, relaxed": -1.77}, {"member": "cell 3, site 94", "r²SCAN": -1.57, "HSE06": -1.82, "DD-PBE0": -2.29, "HISS": -2.23, "HSE06, relaxed": -1.82}, {"member": "cell 4, site 139", "r²SCAN": -1.68, "HSE06": -1.96, "DD-PBE0": -2.45, "HISS": -2.48, "HSE06, relaxed": -1.98}, {"member": "cell 5, site 141", "r²SCAN": -1.85, "HSE06": -2.12, "DD-PBE0": -2.6, "HISS": -2.59, "HSE06, relaxed": -2.12}, {"member": "cell 6, site 146", "note": "Its defect led to a lower form of the cell.", "r²SCAN": -1.46, "HSE06": -1.72, "DD-PBE0": -2.19, "HISS": -2.22, "HSE06, relaxed": -1.72}, {"member": "cell 7, site 114", "note": "Its defect led to a lower form of the cell.", "r²SCAN": -1.27, "HSE06": -1.51, "DD-PBE0": -1.94, "HISS": -1.83, "HSE06, relaxed": -1.52}], "agreement": {"margin": 0.05, "all methods": {"on_each_member's_sign": {"agree": 7, "disagree": 0}, "on_each_pair's_order": {"agree": 17, "disagree": 0, "too_close_to_tell": 4}}, "HSE06 against r²SCAN": {"on_each_member's_sign": {"agree": 7, "disagree": 0}, "on_each_pair's_order": {"agree": 18, "disagree": 0, "too_close_to_tell": 3}, "mean_difference": -0.263, "mean_absolute_difference_as_percent_of_the_mean_size": 16.8, "mean_absolute_difference_in_changes_between_members_as_percent_of_their_mean_size": 7.3}, "DD-PBE0 against r²SCAN": {"on_each_member's_sign": {"agree": 7, "disagree": 0}, "on_each_pair's_order": {"agree": 18, "disagree": 0, "too_close_to_tell": 3}, "mean_difference": -0.731, "mean_absolute_difference_as_percent_of_the_mean_size": 46.6, "mean_absolute_difference_in_changes_between_members_as_percent_of_their_mean_size": 15.9}, "HISS against r²SCAN": {"on_each_member's_sign": {"agree": 7, "disagree": 0}, "on_each_pair's_order": {"agree": 17, "disagree": 0, "too_close_to_tell": 4}, "mean_difference": -0.71, "mean_absolute_difference_as_percent_of_the_mean_size": 45.3, "mean_absolute_difference_in_changes_between_members_as_percent_of_their_mean_size": 41.6}, "HSE06, relaxed against r²SCAN": {"on_each_member's_sign": {"agree": 7, "disagree": 0}, "on_each_pair's_order": {"agree": 18, "disagree": 0, "too_close_to_tell": 3}, "mean_difference": -0.266, "mean_absolute_difference_as_percent_of_the_mean_size": 16.9, "mean_absolute_difference_in_changes_between_members_as_percent_of_their_mean_size": 8.6}}}, {"quantity": "the level (+2/+1) from the conduction edge, in eV", "methods_and_checks": ["Plane-wave PAW DFT in our DFT code, in periodic amorphous cells of about 72 metal atoms that a learned potential quenched and r²SCAN relaxed. r²SCAN found the structures, and the hybrids are single points there. DD-PBE0 has 1/ε∞ of exact exchange, and HISS is a double range-separated hybrid. Each site is an O that was chosen for having the largest share of its cell's highest filled level in r²SCAN. \"HSE06, relaxed\" is no single point, but has each structure converged again in HSE06. At each charge DFT relaxed starting structures about the site. Where a first round of those gave a form of the wanted sort, with an even number of electrons, a learned potential proposed more. The lowest form of that sort was taken, which needn't be the lowest in the cell. Where hops were searched, it then settled, step by step, into any lower minimum that it reaches with its charge kept, either over less than 0.2 eV or, if that minimum is no hop away, by a way no higher than its lowest hop. The film wasn't annealed about it. No atom comes or goes, and charge 0 is the perfect film. At +2 two O are bonded, as a peroxide. The first starts lay within about 3.5 Å of the chosen O, and were followed wherever they relaxed to. At +1 one hole is trapped, within 4.2 Å of the chosen O, and may lie on other atoms. A single hole counts as trapped if two atoms have at least 0.45 of its spin in r²SCAN, by Hirshfeld's moments. r²SCAN tends to spread a hole, and to distort the film too little about it. It may find none where a hybrid would, and the hybrids' single points may bind one too weakly. That, or a missed form, would make the correlation energy U too low. So a hole was also relaxed in HSE06 directly, with the metals pushed back from one O near the defect, and the spin set there. It began from r²SCAN's lowest minimum, or from the form with no hole, and r²SCAN's starts may include its result. In \"HSE06, relaxed\", levels and comparisons between sites take the lower of the two forms, unless that hole went over 4.2 Å away. Where it's over 0.1 eV the lower, those comparisons leave out the other methods' values that involve this charge, as a film's means always do. They leave out those values in every method where HSE06's hole didn't stay at the defect, and r²SCAN's lies over 0.2 eV above one that spread or went elsewhere. A formation energy has the Fermi level at the same method's conduction edge and has Kumagai and Oba's correction for a charge's images. A level (q/q′) is the Fermi level at which those charges' lowest forms tie. Unless they say otherwise, levels are counted from the same method's conduction edge in the perfect cell, with its atoms at rest, so a positive one is in the band. The valence edge is that cell's highest filled level, and a level under it means that the holes would rather be in the band. Two charges' forms may lie at different places, and what is calculated from both then includes the energy of that move. A site that has no such form, as one that traps nothing, has no value. At 30 sites of ten such defects in three compositions, r²SCAN's search was repeated with up to twice the starts and other random shakes. Of their 55 forms, 51 kept their energy within 0.05 eV. The other four differed by 0.3 to 0.5 eV (20 to 35% of r²SCAN's mean gap), two each way, so a search can miss a lower form. In cells four times as large, relaxed again in r²SCAN at the lower cutoff and with no new search, 55 formation energies moved by 0.13 eV, and 39 levels by 0.12 (root mean squares; both about 9% of that gap). Those of charged added O, of two holes and of two trapped electrons moved by up to 0.5. One lone hole spread further there. At the same structures, 16 r²SCAN levels differed in VASP by 0.04 eV, and 47 formation energies by 0.08 (root mean squares; 3 and 6% of that gap). From each method's conduction edge, 27 two-electron levels of added O, and of N, F or Cl in an O's place, lay on average 0.60 eV higher in r²SCAN than in the RPA with G₀W₀'s edge, and 0.42 higher in HSE06 (20 and 14% of G₀W₀'s gap). DD-PBE0's and HISS's differed from the RPA's by 2 and 4% of it (root mean squares). No energy or level of this defect in an amorphous film was compared with a measurement, so those and their trends with composition are unchecked. We found no sound measured energy of a peroxide of In, Ga or Zn. In crystals, the enthalpies of making Li₂O₂, SrO₂ and BaO₂ from their metals' oxides and O₂ were compared with measured ones, at 298 K and with r²SCAN's harmonic modes. HSE06's were too high by 0.29 eV for each added O (a root mean square; 49% of their size), which misses our bar of 0.2 eV, DD-PBE0's by 49%, HISS's by 41% and r²SCAN's by 27%. HSE06's changes between metals were off by 17% of the measured changes, within our bar of 50%. In crystalline β-Ga₂O₃ a spin resonance is put down to a hole that traps itself on one O, though that is disputed. r²SCAN's search found none there, which is a miss. HSE06's direct relaxation was added after that, and so doesn't count, but traps one, with its level 0.14 eV (3% of the gap) over the valence edge. HSE06's gap of amorphous InGaZnO₄ is 21% under measured ones, and DD-PBE0's and HISS's are 8 to 9% over."], "members": [{"member": "cell 1, site 112", "r²SCAN": -1.85, "HSE06": -1.84, "DD-PBE0": -2.27, "HISS": -2.11, "HSE06, relaxed": -1.86}, {"member": "cell 2, site 106", "HSE06, relaxed": -1.3}, {"member": "cell 3, site 94", "HSE06, relaxed": -1.51}, {"member": "cell 4, site 139", "note": "Its charges' forms lie 4.0 Å apart.", "HSE06, relaxed": -1.69}, {"member": "cell 5, site 141", "r²SCAN": -1.81, "HSE06": -1.86, "DD-PBE0": -2.33, "HISS": -2.35, "HSE06, relaxed": -1.89}, {"member": "cell 6, site 146", "note": "Its defect led to a lower form of the cell. Its charges' forms lie 4.3 Å apart.", "r²SCAN": -1.43, "HSE06": -1.21, "DD-PBE0": -1.65, "HISS": -1.71, "HSE06, relaxed": -1.39}, {"member": "cell 7, site 114", "note": "Its defect led to a lower form of the cell.", "r²SCAN": -0.56, "HSE06": -0.59, "DD-PBE0": -1.01, "HISS": -0.87, "HSE06, relaxed": -0.64}], "agreement": {"margin": 0.05, "all methods": {"on_each_member's_sign": {"agree": 4, "disagree": 0}, "on_each_pair's_order": {"agree": 5, "disagree": 0, "too_close_to_tell": 1}}, "r²SCAN against HSE06, relaxed": {"on_each_member's_sign": {"agree": 4, "disagree": 0}, "on_each_pair's_order": {"agree": 5, "disagree": 0, "too_close_to_tell": 1}, "mean_difference": 0.0325, "mean_absolute_difference_as_percent_of_the_mean_size": 3.6, "mean_absolute_difference_in_changes_between_members_as_percent_of_their_mean_size": 10.2}, "HSE06 against HSE06, relaxed": {"on_each_member's_sign": {"agree": 4, "disagree": 0}, "on_each_pair's_order": {"agree": 5, "disagree": 0, "too_close_to_tell": 1}, "mean_difference": 0.07, "mean_absolute_difference_as_percent_of_the_mean_size": 4.8, "mean_absolute_difference_in_changes_between_members_as_percent_of_their_mean_size": 11.8}, "DD-PBE0 against HSE06, relaxed": {"on_each_member's_sign": {"agree": 4, "disagree": 0}, "on_each_pair's_order": {"agree": 5, "disagree": 0, "too_close_to_tell": 1}, "mean_difference": -0.37, "mean_absolute_difference_as_percent_of_the_mean_size": 25.6, "mean_absolute_difference_in_changes_between_members_as_percent_of_their_mean_size": 13.7}, "HISS against HSE06, relaxed": {"on_each_member's_sign": {"agree": 4, "disagree": 0}, "on_each_pair's_order": {"agree": 5, "disagree": 0, "too_close_to_tell": 1}, "mean_difference": -0.315, "mean_absolute_difference_as_percent_of_the_mean_size": 21.8, "mean_absolute_difference_in_changes_between_members_as_percent_of_their_mean_size": 18.0}}}, {"quantity": "the level (+1/0) from the conduction edge, in eV", "methods_and_checks": ["Plane-wave PAW DFT in our DFT code, in periodic amorphous cells of about 72 metal atoms that a learned potential quenched and r²SCAN relaxed. r²SCAN found the structures, and the hybrids are single points there. DD-PBE0 has 1/ε∞ of exact exchange, and HISS is a double range-separated hybrid. Each site is an O that was chosen for having the largest share of its cell's highest filled level in r²SCAN. \"HSE06, relaxed\" is no single point, but has each structure converged again in HSE06. At each charge DFT relaxed starting structures about the site. Where a first round of those gave a form of the wanted sort, with an even number of electrons, a learned potential proposed more. The lowest form of that sort was taken, which needn't be the lowest in the cell. Where hops were searched, it then settled, step by step, into any lower minimum that it reaches with its charge kept, either over less than 0.2 eV or, if that minimum is no hop away, by a way no higher than its lowest hop. The film wasn't annealed about it. No atom comes or goes, and charge 0 is the perfect film. At +2 two O are bonded, as a peroxide. The first starts lay within about 3.5 Å of the chosen O, and were followed wherever they relaxed to. At +1 one hole is trapped, within 4.2 Å of the chosen O, and may lie on other atoms. A single hole counts as trapped if two atoms have at least 0.45 of its spin in r²SCAN, by Hirshfeld's moments. r²SCAN tends to spread a hole, and to distort the film too little about it. It may find none where a hybrid would, and the hybrids' single points may bind one too weakly. That, or a missed form, would make the correlation energy U too low. So a hole was also relaxed in HSE06 directly, with the metals pushed back from one O near the defect, and the spin set there. It began from r²SCAN's lowest minimum, or from the form with no hole, and r²SCAN's starts may include its result. In \"HSE06, relaxed\", levels and comparisons between sites take the lower of the two forms, unless that hole went over 4.2 Å away. Where it's over 0.1 eV the lower, those comparisons leave out the other methods' values that involve this charge, as a film's means always do. They leave out those values in every method where HSE06's hole didn't stay at the defect, and r²SCAN's lies over 0.2 eV above one that spread or went elsewhere. A formation energy has the Fermi level at the same method's conduction edge and has Kumagai and Oba's correction for a charge's images. A level (q/q′) is the Fermi level at which those charges' lowest forms tie. Unless they say otherwise, levels are counted from the same method's conduction edge in the perfect cell, with its atoms at rest, so a positive one is in the band. The valence edge is that cell's highest filled level, and a level under it means that the holes would rather be in the band. Two charges' forms may lie at different places, and what is calculated from both then includes the energy of that move. A site that has no such form, as one that traps nothing, has no value. At 30 sites of ten such defects in three compositions, r²SCAN's search was repeated with up to twice the starts and other random shakes. Of their 55 forms, 51 kept their energy within 0.05 eV. The other four differed by 0.3 to 0.5 eV (20 to 35% of r²SCAN's mean gap), two each way, so a search can miss a lower form. In cells four times as large, relaxed again in r²SCAN at the lower cutoff and with no new search, 55 formation energies moved by 0.13 eV, and 39 levels by 0.12 (root mean squares; both about 9% of that gap). Those of charged added O, of two holes and of two trapped electrons moved by up to 0.5. One lone hole spread further there. At the same structures, 16 r²SCAN levels differed in VASP by 0.04 eV, and 47 formation energies by 0.08 (root mean squares; 3 and 6% of that gap). From each method's conduction edge, 27 two-electron levels of added O, and of N, F or Cl in an O's place, lay on average 0.60 eV higher in r²SCAN than in the RPA with G₀W₀'s edge, and 0.42 higher in HSE06 (20 and 14% of G₀W₀'s gap). DD-PBE0's and HISS's differed from the RPA's by 2 and 4% of it (root mean squares). No energy or level of this defect in an amorphous film was compared with a measurement, so those and their trends with composition are unchecked. We found no sound measured energy of a peroxide of In, Ga or Zn. In crystals, the enthalpies of making Li₂O₂, SrO₂ and BaO₂ from their metals' oxides and O₂ were compared with measured ones, at 298 K and with r²SCAN's harmonic modes. HSE06's were too high by 0.29 eV for each added O (a root mean square; 49% of their size), which misses our bar of 0.2 eV, DD-PBE0's by 49%, HISS's by 41% and r²SCAN's by 27%. HSE06's changes between metals were off by 17% of the measured changes, within our bar of 50%. In crystalline β-Ga₂O₃ a spin resonance is put down to a hole that traps itself on one O, though that is disputed. r²SCAN's search found none there, which is a miss. HSE06's direct relaxation was added after that, and so doesn't count, but traps one, with its level 0.14 eV (3% of the gap) over the valence edge. HSE06's gap of amorphous InGaZnO₄ is 21% under measured ones, and DD-PBE0's and HISS's are 8 to 9% over."], "members": [{"member": "cell 1, site 112", "r²SCAN": -1.44, "HSE06": -1.99, "DD-PBE0": -2.5, "HISS": -2.59, "HSE06, relaxed": -1.97}, {"member": "cell 2, site 106", "HSE06, relaxed": -2.25}, {"member": "cell 3, site 94", "HSE06, relaxed": -2.14}, {"member": "cell 4, site 139", "HSE06, relaxed": -2.27}, {"member": "cell 5, site 141", "r²SCAN": -1.89, "HSE06": -2.39, "DD-PBE0": -2.86, "HISS": -2.83, "HSE06, relaxed": -2.35}, {"member": "cell 6, site 146", "note": "Its defect led to a lower form of the cell.", "r²SCAN": -1.49, "HSE06": -2.23, "DD-PBE0": -2.73, "HISS": -2.73, "HSE06, relaxed": -2.04}, {"member": "cell 7, site 114", "note": "Its defect led to a lower form of the cell.", "r²SCAN": -1.98, "HSE06": -2.43, "DD-PBE0": -2.87, "HISS": -2.79, "HSE06, relaxed": -2.39}], "agreement": {"margin": 0.05, "all methods": {"on_each_member's_sign": {"agree": 4, "disagree": 0}, "on_each_pair's_order": {"agree": 4, "disagree": 0, "too_close_to_tell": 2}}, "r²SCAN against HSE06, relaxed": {"on_each_member's_sign": {"agree": 4, "disagree": 0}, "on_each_pair's_order": {"agree": 4, "disagree": 0, "too_close_to_tell": 2}, "mean_difference": 0.488, "mean_absolute_difference_as_percent_of_the_mean_size": 22.3, "mean_absolute_difference_in_changes_between_members_as_percent_of_their_mean_size": 31.2}, "HSE06 against HSE06, relaxed": {"on_each_member's_sign": {"agree": 4, "disagree": 0}, "on_each_pair's_order": {"agree": 5, "disagree": 0, "too_close_to_tell": 1}, "mean_difference": -0.0725, "mean_absolute_difference_as_percent_of_the_mean_size": 3.3, "mean_absolute_difference_in_changes_between_members_as_percent_of_their_mean_size": 32.5}, "DD-PBE0 against HSE06, relaxed": {"on_each_member's_sign": {"agree": 4, "disagree": 0}, "on_each_pair's_order": {"agree": 5, "disagree": 0, "too_close_to_tell": 1}, "mean_difference": -0.552, "mean_absolute_difference_as_percent_of_the_mean_size": 25.3, "mean_absolute_difference_in_changes_between_members_as_percent_of_their_mean_size": 41.4}, "HISS against HSE06, relaxed": {"on_each_member's_sign": {"agree": 4, "disagree": 0}, "on_each_pair's_order": {"agree": 5, "disagree": 0, "too_close_to_tell": 1}, "mean_difference": -0.547, "mean_absolute_difference_as_percent_of_the_mean_size": 25.0, "mean_absolute_difference_in_changes_between_members_as_percent_of_their_mean_size": 64.3}}}, {"quantity": "the level (+2/0) over the valence edge, in eV", "methods_and_checks": ["Plane-wave PAW DFT in our DFT code, in periodic amorphous cells of about 72 metal atoms that a learned potential quenched and r²SCAN relaxed. r²SCAN found the structures, and the hybrids are single points there. DD-PBE0 has 1/ε∞ of exact exchange, and HISS is a double range-separated hybrid. Each site is an O that was chosen for having the largest share of its cell's highest filled level in r²SCAN. \"HSE06, relaxed\" is no single point, but has each structure converged again in HSE06. At each charge DFT relaxed starting structures about the site. Where a first round of those gave a form of the wanted sort, with an even number of electrons, a learned potential proposed more. The lowest form of that sort was taken, which needn't be the lowest in the cell. Where hops were searched, it then settled, step by step, into any lower minimum that it reaches with its charge kept, either over less than 0.2 eV or, if that minimum is no hop away, by a way no higher than its lowest hop. The film wasn't annealed about it. No atom comes or goes, and charge 0 is the perfect film. At +2 two O are bonded, as a peroxide. The first starts lay within about 3.5 Å of the chosen O, and were followed wherever they relaxed to. At +1 one hole is trapped, within 4.2 Å of the chosen O, and may lie on other atoms. A single hole counts as trapped if two atoms have at least 0.45 of its spin in r²SCAN, by Hirshfeld's moments. r²SCAN tends to spread a hole, and to distort the film too little about it. It may find none where a hybrid would, and the hybrids' single points may bind one too weakly. That, or a missed form, would make the correlation energy U too low. So a hole was also relaxed in HSE06 directly, with the metals pushed back from one O near the defect, and the spin set there. It began from r²SCAN's lowest minimum, or from the form with no hole, and r²SCAN's starts may include its result. In \"HSE06, relaxed\", levels and comparisons between sites take the lower of the two forms, unless that hole went over 4.2 Å away. Where it's over 0.1 eV the lower, those comparisons leave out the other methods' values that involve this charge, as a film's means always do. They leave out those values in every method where HSE06's hole didn't stay at the defect, and r²SCAN's lies over 0.2 eV above one that spread or went elsewhere. A formation energy has the Fermi level at the same method's conduction edge and has Kumagai and Oba's correction for a charge's images. A level (q/q′) is the Fermi level at which those charges' lowest forms tie. Unless they say otherwise, levels are counted from the same method's conduction edge in the perfect cell, with its atoms at rest, so a positive one is in the band. The valence edge is that cell's highest filled level, and a level under it means that the holes would rather be in the band. Two charges' forms may lie at different places, and what is calculated from both then includes the energy of that move. A site that has no such form, as one that traps nothing, has no value. At 30 sites of ten such defects in three compositions, r²SCAN's search was repeated with up to twice the starts and other random shakes. Of their 55 forms, 51 kept their energy within 0.05 eV. The other four differed by 0.3 to 0.5 eV (20 to 35% of r²SCAN's mean gap), two each way, so a search can miss a lower form. In cells four times as large, relaxed again in r²SCAN at the lower cutoff and with no new search, 55 formation energies moved by 0.13 eV, and 39 levels by 0.12 (root mean squares; both about 9% of that gap). Those of charged added O, of two holes and of two trapped electrons moved by up to 0.5. One lone hole spread further there. At the same structures, 16 r²SCAN levels differed in VASP by 0.04 eV, and 47 formation energies by 0.08 (root mean squares; 3 and 6% of that gap). From each method's conduction edge, 27 two-electron levels of added O, and of N, F or Cl in an O's place, lay on average 0.60 eV higher in r²SCAN than in the RPA with G₀W₀'s edge, and 0.42 higher in HSE06 (20 and 14% of G₀W₀'s gap). DD-PBE0's and HISS's differed from the RPA's by 2 and 4% of it (root mean squares). No energy or level of this defect in an amorphous film was compared with a measurement, so those and their trends with composition are unchecked. We found no sound measured energy of a peroxide of In, Ga or Zn. In crystals, the enthalpies of making Li₂O₂, SrO₂ and BaO₂ from their metals' oxides and O₂ were compared with measured ones, at 298 K and with r²SCAN's harmonic modes. HSE06's were too high by 0.29 eV for each added O (a root mean square; 49% of their size), which misses our bar of 0.2 eV, DD-PBE0's by 49%, HISS's by 41% and r²SCAN's by 27%. HSE06's changes between metals were off by 17% of the measured changes, within our bar of 50%. In crystalline β-Ga₂O₃ a spin resonance is put down to a hole that traps itself on one O, though that is disputed. r²SCAN's search found none there, which is a miss. HSE06's direct relaxation was added after that, and so doesn't count, but traps one, with its level 0.14 eV (3% of the gap) over the valence edge. HSE06's gap of amorphous InGaZnO₄ is 21% under measured ones, and DD-PBE0's and HISS's are 8 to 9% over."], "members": [{"member": "cell 1, site 112", "r²SCAN": -0.26, "HSE06": 0.66, "DD-PBE0": 1.27, "HISS": 1.15, "HSE06, relaxed": 0.67}, {"member": "cell 2, site 106", "r²SCAN": -0.21, "HSE06": 0.71, "DD-PBE0": 1.32, "HISS": 1.13, "HSE06, relaxed": 0.75}, {"member": "cell 3, site 94", "r²SCAN": -0.25, "HSE06": 0.69, "DD-PBE0": 1.29, "HISS": 1.15, "HSE06, relaxed": 0.7}, {"member": "cell 4, site 139", "r²SCAN": -0.35, "HSE06": 0.57, "DD-PBE0": 1.15, "HISS": 0.92, "HSE06, relaxed": 0.59}, {"member": "cell 5, site 141", "r²SCAN": -0.55, "HSE06": 0.4, "DD-PBE0": 0.99, "HISS": 0.81, "HSE06, relaxed": 0.42}, {"member": "cell 6, site 146", "note": "Its defect led to a lower form of the cell.", "r²SCAN": -0.11, "HSE06": 0.82, "DD-PBE0": 1.42, "HISS": 1.2, "HSE06, relaxed": 0.84}, {"member": "cell 7, site 114", "note": "Its defect led to a lower form of the cell.", "r²SCAN": 0.1, "HSE06": 1.05, "DD-PBE0": 1.69, "HISS": 1.63, "HSE06, relaxed": 1.08}], "agreement": {"margin": 0.05, "all methods": {"on_each_member's_sign": {"agree": 1, "disagree": 6}, "on_each_pair's_order": {"agree": 16, "disagree": 0, "too_close_to_tell": 5}}, "HSE06 against r²SCAN": {"on_each_member's_sign": {"agree": 1, "disagree": 6}, "on_each_pair's_order": {"agree": 18, "disagree": 0, "too_close_to_tell": 3}, "mean_difference": 0.933, "mean_absolute_difference_as_percent_of_the_mean_size": 356.8, "mean_absolute_difference_in_changes_between_members_as_percent_of_their_mean_size": 6.9}, "DD-PBE0 against r²SCAN": {"on_each_member's_sign": {"agree": 1, "disagree": 6}, "on_each_pair's_order": {"agree": 18, "disagree": 0, "too_close_to_tell": 3}, "mean_difference": 1.54, "mean_absolute_difference_as_percent_of_the_mean_size": 588.0, "mean_absolute_difference_in_changes_between_members_as_percent_of_their_mean_size": 12.1}, "HISS against r²SCAN": {"on_each_member's_sign": {"agree": 1, "disagree": 6}, "on_each_pair's_order": {"agree": 16, "disagree": 0, "too_close_to_tell": 5}, "mean_difference": 1.37, "mean_absolute_difference_as_percent_of_the_mean_size": 525.7, "mean_absolute_difference_in_changes_between_members_as_percent_of_their_mean_size": 41.9}, "HSE06, relaxed against r²SCAN": {"on_each_member's_sign": {"agree": 1, "disagree": 6}, "on_each_pair's_order": {"agree": 18, "disagree": 0, "too_close_to_tell": 3}, "mean_difference": 0.954, "mean_absolute_difference_as_percent_of_the_mean_size": 365.0, "mean_absolute_difference_in_changes_between_members_as_percent_of_their_mean_size": 8.9}}}, {"quantity": "the level (+2/+1) over the valence edge, in eV", "methods_and_checks": ["Plane-wave PAW DFT in our DFT code, in periodic amorphous cells of about 72 metal atoms that a learned potential quenched and r²SCAN relaxed. r²SCAN found the structures, and the hybrids are single points there. DD-PBE0 has 1/ε∞ of exact exchange, and HISS is a double range-separated hybrid. Each site is an O that was chosen for having the largest share of its cell's highest filled level in r²SCAN. \"HSE06, relaxed\" is no single point, but has each structure converged again in HSE06. At each charge DFT relaxed starting structures about the site. Where a first round of those gave a form of the wanted sort, with an even number of electrons, a learned potential proposed more. The lowest form of that sort was taken, which needn't be the lowest in the cell. Where hops were searched, it then settled, step by step, into any lower minimum that it reaches with its charge kept, either over less than 0.2 eV or, if that minimum is no hop away, by a way no higher than its lowest hop. The film wasn't annealed about it. No atom comes or goes, and charge 0 is the perfect film. At +2 two O are bonded, as a peroxide. The first starts lay within about 3.5 Å of the chosen O, and were followed wherever they relaxed to. At +1 one hole is trapped, within 4.2 Å of the chosen O, and may lie on other atoms. A single hole counts as trapped if two atoms have at least 0.45 of its spin in r²SCAN, by Hirshfeld's moments. r²SCAN tends to spread a hole, and to distort the film too little about it. It may find none where a hybrid would, and the hybrids' single points may bind one too weakly. That, or a missed form, would make the correlation energy U too low. So a hole was also relaxed in HSE06 directly, with the metals pushed back from one O near the defect, and the spin set there. It began from r²SCAN's lowest minimum, or from the form with no hole, and r²SCAN's starts may include its result. In \"HSE06, relaxed\", levels and comparisons between sites take the lower of the two forms, unless that hole went over 4.2 Å away. Where it's over 0.1 eV the lower, those comparisons leave out the other methods' values that involve this charge, as a film's means always do. They leave out those values in every method where HSE06's hole didn't stay at the defect, and r²SCAN's lies over 0.2 eV above one that spread or went elsewhere. A formation energy has the Fermi level at the same method's conduction edge and has Kumagai and Oba's correction for a charge's images. A level (q/q′) is the Fermi level at which those charges' lowest forms tie. Unless they say otherwise, levels are counted from the same method's conduction edge in the perfect cell, with its atoms at rest, so a positive one is in the band. The valence edge is that cell's highest filled level, and a level under it means that the holes would rather be in the band. Two charges' forms may lie at different places, and what is calculated from both then includes the energy of that move. A site that has no such form, as one that traps nothing, has no value. At 30 sites of ten such defects in three compositions, r²SCAN's search was repeated with up to twice the starts and other random shakes. Of their 55 forms, 51 kept their energy within 0.05 eV. The other four differed by 0.3 to 0.5 eV (20 to 35% of r²SCAN's mean gap), two each way, so a search can miss a lower form. In cells four times as large, relaxed again in r²SCAN at the lower cutoff and with no new search, 55 formation energies moved by 0.13 eV, and 39 levels by 0.12 (root mean squares; both about 9% of that gap). Those of charged added O, of two holes and of two trapped electrons moved by up to 0.5. One lone hole spread further there. At the same structures, 16 r²SCAN levels differed in VASP by 0.04 eV, and 47 formation energies by 0.08 (root mean squares; 3 and 6% of that gap). From each method's conduction edge, 27 two-electron levels of added O, and of N, F or Cl in an O's place, lay on average 0.60 eV higher in r²SCAN than in the RPA with G₀W₀'s edge, and 0.42 higher in HSE06 (20 and 14% of G₀W₀'s gap). DD-PBE0's and HISS's differed from the RPA's by 2 and 4% of it (root mean squares). No energy or level of this defect in an amorphous film was compared with a measurement, so those and their trends with composition are unchecked. We found no sound measured energy of a peroxide of In, Ga or Zn. In crystals, the enthalpies of making Li₂O₂, SrO₂ and BaO₂ from their metals' oxides and O₂ were compared with measured ones, at 298 K and with r²SCAN's harmonic modes. HSE06's were too high by 0.29 eV for each added O (a root mean square; 49% of their size), which misses our bar of 0.2 eV, DD-PBE0's by 49%, HISS's by 41% and r²SCAN's by 27%. HSE06's changes between metals were off by 17% of the measured changes, within our bar of 50%. In crystalline β-Ga₂O₃ a spin resonance is put down to a hole that traps itself on one O, though that is disputed. r²SCAN's search found none there, which is a miss. HSE06's direct relaxation was added after that, and so doesn't count, but traps one, with its level 0.14 eV (3% of the gap) over the valence edge. HSE06's gap of amorphous InGaZnO₄ is 21% under measured ones, and DD-PBE0's and HISS's are 8 to 9% over."], "members": [{"member": "cell 1, site 112", "r²SCAN": -0.46, "HSE06": 0.74, "DD-PBE0": 1.38, "HISS": 1.38, "HSE06, relaxed": 0.72}, {"member": "cell 2, site 106", "HSE06, relaxed": 1.22}, {"member": "cell 3, site 94", "HSE06, relaxed": 1.02}, {"member": "cell 4, site 139", "note": "Its charges' forms lie 4.0 Å apart.", "HSE06, relaxed": 0.88}, {"member": "cell 5, site 141", "r²SCAN": -0.51, "HSE06": 0.66, "DD-PBE0": 1.26, "HISS": 1.04, "HSE06, relaxed": 0.65}, {"member": "cell 6, site 146", "note": "Its defect led to a lower form of the cell. Its charges' forms lie 4.3 Å apart.", "r²SCAN": -0.08, "HSE06": 1.33, "DD-PBE0": 1.96, "HISS": 1.71, "HSE06, relaxed": 1.16}, {"member": "cell 7, site 114", "note": "Its defect led to a lower form of the cell.", "r²SCAN": 0.81, "HSE06": 1.97, "DD-PBE0": 2.62, "HISS": 2.59, "HSE06, relaxed": 1.96}], "agreement": {"margin": 0.05, "all methods": {"on_each_member's_sign": {"agree": 1, "disagree": 3}, "on_each_pair's_order": {"agree": 5, "disagree": 0, "too_close_to_tell": 1}}, "r²SCAN against HSE06, relaxed": {"on_each_member's_sign": {"agree": 1, "disagree": 3}, "on_each_pair's_order": {"agree": 5, "disagree": 0, "too_close_to_tell": 1}, "mean_difference": -1.18, "mean_absolute_difference_as_percent_of_the_mean_size": 105.3, "mean_absolute_difference_in_changes_between_members_as_percent_of_their_mean_size": 6.6}, "HSE06 against HSE06, relaxed": {"on_each_member's_sign": {"agree": 4, "disagree": 0}, "on_each_pair's_order": {"agree": 6, "disagree": 0}, "mean_difference": 0.0525, "mean_absolute_difference_as_percent_of_the_mean_size": 4.7, "mean_absolute_difference_in_changes_between_members_as_percent_of_their_mean_size": 11.2}, "DD-PBE0 against HSE06, relaxed": {"on_each_member's_sign": {"agree": 4, "disagree": 0}, "on_each_pair's_order": {"agree": 6, "disagree": 0}, "mean_difference": 0.682, "mean_absolute_difference_as_percent_of_the_mean_size": 60.8, "mean_absolute_difference_in_changes_between_members_as_percent_of_their_mean_size": 13.0}, "HISS against HSE06, relaxed": {"on_each_member's_sign": {"agree": 4, "disagree": 0}, "on_each_pair's_order": {"agree": 6, "disagree": 0}, "mean_difference": 0.557, "mean_absolute_difference_as_percent_of_the_mean_size": 49.7, "mean_absolute_difference_in_changes_between_members_as_percent_of_their_mean_size": 20.4}}}, {"quantity": "the level (+1/0) over the valence edge, in eV", "methods_and_checks": ["Plane-wave PAW DFT in our DFT code, in periodic amorphous cells of about 72 metal atoms that a learned potential quenched and r²SCAN relaxed. r²SCAN found the structures, and the hybrids are single points there. DD-PBE0 has 1/ε∞ of exact exchange, and HISS is a double range-separated hybrid. Each site is an O that was chosen for having the largest share of its cell's highest filled level in r²SCAN. \"HSE06, relaxed\" is no single point, but has each structure converged again in HSE06. At each charge DFT relaxed starting structures about the site. Where a first round of those gave a form of the wanted sort, with an even number of electrons, a learned potential proposed more. The lowest form of that sort was taken, which needn't be the lowest in the cell. Where hops were searched, it then settled, step by step, into any lower minimum that it reaches with its charge kept, either over less than 0.2 eV or, if that minimum is no hop away, by a way no higher than its lowest hop. The film wasn't annealed about it. No atom comes or goes, and charge 0 is the perfect film. At +2 two O are bonded, as a peroxide. The first starts lay within about 3.5 Å of the chosen O, and were followed wherever they relaxed to. At +1 one hole is trapped, within 4.2 Å of the chosen O, and may lie on other atoms. A single hole counts as trapped if two atoms have at least 0.45 of its spin in r²SCAN, by Hirshfeld's moments. r²SCAN tends to spread a hole, and to distort the film too little about it. It may find none where a hybrid would, and the hybrids' single points may bind one too weakly. That, or a missed form, would make the correlation energy U too low. So a hole was also relaxed in HSE06 directly, with the metals pushed back from one O near the defect, and the spin set there. It began from r²SCAN's lowest minimum, or from the form with no hole, and r²SCAN's starts may include its result. In \"HSE06, relaxed\", levels and comparisons between sites take the lower of the two forms, unless that hole went over 4.2 Å away. Where it's over 0.1 eV the lower, those comparisons leave out the other methods' values that involve this charge, as a film's means always do. They leave out those values in every method where HSE06's hole didn't stay at the defect, and r²SCAN's lies over 0.2 eV above one that spread or went elsewhere. A formation energy has the Fermi level at the same method's conduction edge and has Kumagai and Oba's correction for a charge's images. A level (q/q′) is the Fermi level at which those charges' lowest forms tie. Unless they say otherwise, levels are counted from the same method's conduction edge in the perfect cell, with its atoms at rest, so a positive one is in the band. The valence edge is that cell's highest filled level, and a level under it means that the holes would rather be in the band. Two charges' forms may lie at different places, and what is calculated from both then includes the energy of that move. A site that has no such form, as one that traps nothing, has no value. At 30 sites of ten such defects in three compositions, r²SCAN's search was repeated with up to twice the starts and other random shakes. Of their 55 forms, 51 kept their energy within 0.05 eV. The other four differed by 0.3 to 0.5 eV (20 to 35% of r²SCAN's mean gap), two each way, so a search can miss a lower form. In cells four times as large, relaxed again in r²SCAN at the lower cutoff and with no new search, 55 formation energies moved by 0.13 eV, and 39 levels by 0.12 (root mean squares; both about 9% of that gap). Those of charged added O, of two holes and of two trapped electrons moved by up to 0.5. One lone hole spread further there. At the same structures, 16 r²SCAN levels differed in VASP by 0.04 eV, and 47 formation energies by 0.08 (root mean squares; 3 and 6% of that gap). From each method's conduction edge, 27 two-electron levels of added O, and of N, F or Cl in an O's place, lay on average 0.60 eV higher in r²SCAN than in the RPA with G₀W₀'s edge, and 0.42 higher in HSE06 (20 and 14% of G₀W₀'s gap). DD-PBE0's and HISS's differed from the RPA's by 2 and 4% of it (root mean squares). No energy or level of this defect in an amorphous film was compared with a measurement, so those and their trends with composition are unchecked. We found no sound measured energy of a peroxide of In, Ga or Zn. In crystals, the enthalpies of making Li₂O₂, SrO₂ and BaO₂ from their metals' oxides and O₂ were compared with measured ones, at 298 K and with r²SCAN's harmonic modes. HSE06's were too high by 0.29 eV for each added O (a root mean square; 49% of their size), which misses our bar of 0.2 eV, DD-PBE0's by 49%, HISS's by 41% and r²SCAN's by 27%. HSE06's changes between metals were off by 17% of the measured changes, within our bar of 50%. In crystalline β-Ga₂O₃ a spin resonance is put down to a hole that traps itself on one O, though that is disputed. r²SCAN's search found none there, which is a miss. HSE06's direct relaxation was added after that, and so doesn't count, but traps one, with its level 0.14 eV (3% of the gap) over the valence edge. HSE06's gap of amorphous InGaZnO₄ is 21% under measured ones, and DD-PBE0's and HISS's are 8 to 9% over."], "members": [{"member": "cell 1, site 112", "r²SCAN": -0.06, "HSE06": 0.59, "DD-PBE0": 1.15, "HISS": 0.91, "HSE06, relaxed": 0.62}, {"member": "cell 2, site 106", "HSE06, relaxed": 0.28}, {"member": "cell 3, site 94", "HSE06, relaxed": 0.38}, {"member": "cell 4, site 139", "HSE06, relaxed": 0.3}, {"member": "cell 5, site 141", "r²SCAN": -0.58, "HSE06": 0.13, "DD-PBE0": 0.73, "HISS": 0.57, "HSE06, relaxed": 0.19}, {"member": "cell 6, site 146", "note": "Its defect led to a lower form of the cell.", "r²SCAN": -0.14, "HSE06": 0.31, "DD-PBE0": 0.87, "HISS": 0.69, "HSE06, relaxed": 0.52}, {"member": "cell 7, site 114", "note": "Its defect led to a lower form of the cell.", "r²SCAN": -0.6, "HSE06": 0.14, "DD-PBE0": 0.76, "HISS": 0.67, "HSE06, relaxed": 0.2}], "agreement": {"margin": 0.05, "all methods": {"on_each_member's_sign": {"agree": 0, "disagree": 4}, "on_each_pair's_order": {"agree": 4, "disagree": 0, "too_close_to_tell": 2}}, "r²SCAN against HSE06, relaxed": {"on_each_member's_sign": {"agree": 0, "disagree": 4}, "on_each_pair's_order": {"agree": 5, "disagree": 0, "too_close_to_tell": 1}, "mean_difference": -0.728, "mean_absolute_difference_as_percent_of_the_mean_size": 190.2, "mean_absolute_difference_in_changes_between_members_as_percent_of_their_mean_size": 31.7}, "HSE06 against HSE06, relaxed": {"on_each_member's_sign": {"agree": 4, "disagree": 0}, "on_each_pair's_order": {"agree": 5, "disagree": 0, "too_close_to_tell": 1}, "mean_difference": -0.09, "mean_absolute_difference_as_percent_of_the_mean_size": 23.5, "mean_absolute_difference_in_changes_between_members_as_percent_of_their_mean_size": 33.5}, "DD-PBE0 against HSE06, relaxed": {"on_each_member's_sign": {"agree": 4, "disagree": 0}, "on_each_pair's_order": {"agree": 5, "disagree": 0, "too_close_to_tell": 1}, "mean_difference": 0.495, "mean_absolute_difference_as_percent_of_the_mean_size": 129.4, "mean_absolute_difference_in_changes_between_members_as_percent_of_their_mean_size": 39.8}, "HISS against HSE06, relaxed": {"on_each_member's_sign": {"agree": 4, "disagree": 0}, "on_each_pair's_order": {"agree": 4, "disagree": 0, "too_close_to_tell": 2}, "mean_difference": 0.328, "mean_absolute_difference_as_percent_of_the_mean_size": 85.6, "mean_absolute_difference_in_changes_between_members_as_percent_of_their_mean_size": 61.5}}}, {"quantity": "the correlation energy U, which is the second electron's level less the first's, in eV", "methods_and_checks": ["Plane-wave PAW DFT in our DFT code, in periodic amorphous cells of about 72 metal atoms that a learned potential quenched and r²SCAN relaxed. r²SCAN found the structures, and the hybrids are single points there. DD-PBE0 has 1/ε∞ of exact exchange, and HISS is a double range-separated hybrid. Each site is an O that was chosen for having the largest share of its cell's highest filled level in r²SCAN. \"HSE06, relaxed\" is no single point, but has each structure converged again in HSE06. At each charge DFT relaxed starting structures about the site. Where a first round of those gave a form of the wanted sort, with an even number of electrons, a learned potential proposed more. The lowest form of that sort was taken, which needn't be the lowest in the cell. Where hops were searched, it then settled, step by step, into any lower minimum that it reaches with its charge kept, either over less than 0.2 eV or, if that minimum is no hop away, by a way no higher than its lowest hop. The film wasn't annealed about it. No atom comes or goes, and charge 0 is the perfect film. At +2 two O are bonded, as a peroxide. The first starts lay within about 3.5 Å of the chosen O, and were followed wherever they relaxed to. At +1 one hole is trapped, within 4.2 Å of the chosen O, and may lie on other atoms. A single hole counts as trapped if two atoms have at least 0.45 of its spin in r²SCAN, by Hirshfeld's moments. r²SCAN tends to spread a hole, and to distort the film too little about it. It may find none where a hybrid would, and the hybrids' single points may bind one too weakly. That, or a missed form, would make the correlation energy U too low. So a hole was also relaxed in HSE06 directly, with the metals pushed back from one O near the defect, and the spin set there. It began from r²SCAN's lowest minimum, or from the form with no hole, and r²SCAN's starts may include its result. In \"HSE06, relaxed\", levels and comparisons between sites take the lower of the two forms, unless that hole went over 4.2 Å away. Where it's over 0.1 eV the lower, those comparisons leave out the other methods' values that involve this charge, as a film's means always do. They leave out those values in every method where HSE06's hole didn't stay at the defect, and r²SCAN's lies over 0.2 eV above one that spread or went elsewhere. A formation energy has the Fermi level at the same method's conduction edge and has Kumagai and Oba's correction for a charge's images. A level (q/q′) is the Fermi level at which those charges' lowest forms tie. Unless they say otherwise, levels are counted from the same method's conduction edge in the perfect cell, with its atoms at rest, so a positive one is in the band. The valence edge is that cell's highest filled level, and a level under it means that the holes would rather be in the band. Two charges' forms may lie at different places, and what is calculated from both then includes the energy of that move. A site that has no such form, as one that traps nothing, has no value. At 30 sites of ten such defects in three compositions, r²SCAN's search was repeated with up to twice the starts and other random shakes. Of their 55 forms, 51 kept their energy within 0.05 eV. The other four differed by 0.3 to 0.5 eV (20 to 35% of r²SCAN's mean gap), two each way, so a search can miss a lower form. In cells four times as large, relaxed again in r²SCAN at the lower cutoff and with no new search, 55 formation energies moved by 0.13 eV, and 39 levels by 0.12 (root mean squares; both about 9% of that gap). Those of charged added O, of two holes and of two trapped electrons moved by up to 0.5. One lone hole spread further there. At the same structures, 16 r²SCAN levels differed in VASP by 0.04 eV, and 47 formation energies by 0.08 (root mean squares; 3 and 6% of that gap). From each method's conduction edge, 27 two-electron levels of added O, and of N, F or Cl in an O's place, lay on average 0.60 eV higher in r²SCAN than in the RPA with G₀W₀'s edge, and 0.42 higher in HSE06 (20 and 14% of G₀W₀'s gap). DD-PBE0's and HISS's differed from the RPA's by 2 and 4% of it (root mean squares). No energy or level of this defect in an amorphous film was compared with a measurement, so those and their trends with composition are unchecked. We found no sound measured energy of a peroxide of In, Ga or Zn. In crystals, the enthalpies of making Li₂O₂, SrO₂ and BaO₂ from their metals' oxides and O₂ were compared with measured ones, at 298 K and with r²SCAN's harmonic modes. HSE06's were too high by 0.29 eV for each added O (a root mean square; 49% of their size), which misses our bar of 0.2 eV, DD-PBE0's by 49%, HISS's by 41% and r²SCAN's by 27%. HSE06's changes between metals were off by 17% of the measured changes, within our bar of 50%. In crystalline β-Ga₂O₃ a spin resonance is put down to a hole that traps itself on one O, though that is disputed. r²SCAN's search found none there, which is a miss. HSE06's direct relaxation was added after that, and so doesn't count, but traps one, with its level 0.14 eV (3% of the gap) over the valence edge. HSE06's gap of amorphous InGaZnO₄ is 21% under measured ones, and DD-PBE0's and HISS's are 8 to 9% over."], "members": [{"member": "cell 1, site 112", "r²SCAN": 0.41, "HSE06": -0.15, "DD-PBE0": -0.23, "HISS": -0.47, "HSE06, relaxed": -0.1}, {"member": "cell 2, site 106", "HSE06, relaxed": -0.95}, {"member": "cell 3, site 94", "HSE06, relaxed": -0.64}, {"member": "cell 4, site 139", "note": "Its charges' forms lie 4.0 Å apart.", "HSE06, relaxed": -0.58}, {"member": "cell 5, site 141", "r²SCAN": -0.08, "HSE06": -0.53, "DD-PBE0": -0.53, "HISS": -0.47, "HSE06, relaxed": -0.45}, {"member": "cell 6, site 146", "note": "Its defect led to a lower form of the cell. Its charges' forms lie 4.3 Å apart.", "r²SCAN": -0.06, "HSE06": -1.02, "DD-PBE0": -1.08, "HISS": -1.02, "HSE06, relaxed": -0.65}, {"member": "cell 7, site 114", "note": "Its defect led to a lower form of the cell.", "r²SCAN": -1.41, "HSE06": -1.84, "DD-PBE0": -1.85, "HISS": -1.92, "HSE06, relaxed": -1.75}], "agreement": {"margin": 0.05, "all methods": {"on_each_member's_sign": {"agree": 3, "disagree": 1}, "on_each_pair's_order": {"agree": 4, "disagree": 0, "too_close_to_tell": 2}}, "r²SCAN against HSE06, relaxed": {"on_each_member's_sign": {"agree": 3, "disagree": 1}, "on_each_pair's_order": {"agree": 5, "disagree": 0, "too_close_to_tell": 1}, "mean_difference": 0.453, "mean_absolute_difference_as_percent_of_the_mean_size": 61.4, "mean_absolute_difference_in_changes_between_members_as_percent_of_their_mean_size": 17.3}, "HSE06 against HSE06, relaxed": {"on_each_member's_sign": {"agree": 4, "disagree": 0}, "on_each_pair's_order": {"agree": 6, "disagree": 0}, "mean_difference": -0.148, "mean_absolute_difference_as_percent_of_the_mean_size": 20.0, "mean_absolute_difference_in_changes_between_members_as_percent_of_their_mean_size": 18.8}, "DD-PBE0 against HSE06, relaxed": {"on_each_member's_sign": {"agree": 4, "disagree": 0}, "on_each_pair's_order": {"agree": 6, "disagree": 0}, "mean_difference": -0.185, "mean_absolute_difference_as_percent_of_the_mean_size": 25.1, "mean_absolute_difference_in_changes_between_members_as_percent_of_their_mean_size": 21.0}, "HISS against HSE06, relaxed": {"on_each_member's_sign": {"agree": 4, "disagree": 0}, "on_each_pair's_order": {"agree": 5, "disagree": 0, "too_close_to_tell": 1}, "mean_difference": -0.232, "mean_absolute_difference_as_percent_of_the_mean_size": 31.5, "mean_absolute_difference_in_changes_between_members_as_percent_of_their_mean_size": 24.3}}}, {"quantity": "the formation energy at charge +2, in eV", "methods_and_checks": ["Plane-wave PAW DFT in our DFT code, in periodic amorphous cells of about 72 metal atoms that a learned potential quenched and r²SCAN relaxed. r²SCAN found the structures, and the hybrids are single points there. DD-PBE0 has 1/ε∞ of exact exchange, and HISS is a double range-separated hybrid. Each site is an O that was chosen for having the largest share of its cell's highest filled level in r²SCAN. \"HSE06, relaxed\" is no single point, but has each structure converged again in HSE06. At each charge DFT relaxed starting structures about the site. Where a first round of those gave a form of the wanted sort, with an even number of electrons, a learned potential proposed more. The lowest form of that sort was taken, which needn't be the lowest in the cell. Where hops were searched, it then settled, step by step, into any lower minimum that it reaches with its charge kept, either over less than 0.2 eV or, if that minimum is no hop away, by a way no higher than its lowest hop. The film wasn't annealed about it. No atom comes or goes, and charge 0 is the perfect film. At +2 two O are bonded, as a peroxide. The first starts lay within about 3.5 Å of the chosen O, and were followed wherever they relaxed to. At +1 one hole is trapped, within 4.2 Å of the chosen O, and may lie on other atoms. A single hole counts as trapped if two atoms have at least 0.45 of its spin in r²SCAN, by Hirshfeld's moments. r²SCAN tends to spread a hole, and to distort the film too little about it. It may find none where a hybrid would, and the hybrids' single points may bind one too weakly. That, or a missed form, would make the correlation energy U too low. So a hole was also relaxed in HSE06 directly, with the metals pushed back from one O near the defect, and the spin set there. It began from r²SCAN's lowest minimum, or from the form with no hole, and r²SCAN's starts may include its result. In \"HSE06, relaxed\", levels and comparisons between sites take the lower of the two forms, unless that hole went over 4.2 Å away. Where it's over 0.1 eV the lower, those comparisons leave out the other methods' values that involve this charge, as a film's means always do. They leave out those values in every method where HSE06's hole didn't stay at the defect, and r²SCAN's lies over 0.2 eV above one that spread or went elsewhere. A formation energy has the Fermi level at the same method's conduction edge and has Kumagai and Oba's correction for a charge's images. A level (q/q′) is the Fermi level at which those charges' lowest forms tie. Unless they say otherwise, levels are counted from the same method's conduction edge in the perfect cell, with its atoms at rest, so a positive one is in the band. The valence edge is that cell's highest filled level, and a level under it means that the holes would rather be in the band. Two charges' forms may lie at different places, and what is calculated from both then includes the energy of that move. A site that has no such form, as one that traps nothing, has no value. At 30 sites of ten such defects in three compositions, r²SCAN's search was repeated with up to twice the starts and other random shakes. Of their 55 forms, 51 kept their energy within 0.05 eV. The other four differed by 0.3 to 0.5 eV (20 to 35% of r²SCAN's mean gap), two each way, so a search can miss a lower form. In cells four times as large, relaxed again in r²SCAN at the lower cutoff and with no new search, 55 formation energies moved by 0.13 eV, and 39 levels by 0.12 (root mean squares; both about 9% of that gap). Those of charged added O, of two holes and of two trapped electrons moved by up to 0.5. One lone hole spread further there. At the same structures, 16 r²SCAN levels differed in VASP by 0.04 eV, and 47 formation energies by 0.08 (root mean squares; 3 and 6% of that gap). From each method's conduction edge, 27 two-electron levels of added O, and of N, F or Cl in an O's place, lay on average 0.60 eV higher in r²SCAN than in the RPA with G₀W₀'s edge, and 0.42 higher in HSE06 (20 and 14% of G₀W₀'s gap). DD-PBE0's and HISS's differed from the RPA's by 2 and 4% of it (root mean squares). No energy or level of this defect in an amorphous film was compared with a measurement, so those and their trends with composition are unchecked. We found no sound measured energy of a peroxide of In, Ga or Zn. In crystals, the enthalpies of making Li₂O₂, SrO₂ and BaO₂ from their metals' oxides and O₂ were compared with measured ones, at 298 K and with r²SCAN's harmonic modes. HSE06's were too high by 0.29 eV for each added O (a root mean square; 49% of their size), which misses our bar of 0.2 eV, DD-PBE0's by 49%, HISS's by 41% and r²SCAN's by 27%. HSE06's changes between metals were off by 17% of the measured changes, within our bar of 50%. In crystalline β-Ga₂O₃ a spin resonance is put down to a hole that traps itself on one O, though that is disputed. r²SCAN's search found none there, which is a miss. HSE06's direct relaxation was added after that, and so doesn't count, but traps one, with its level 0.14 eV (3% of the gap) over the valence edge. HSE06's gap of amorphous InGaZnO₄ is 21% under measured ones, and DD-PBE0's and HISS's are 8 to 9% over."], "members": [{"member": "cell 1, site 112", "r²SCAN": 3.29, "HSE06": 3.83, "DD-PBE0": 4.77, "HISS": 4.7, "HSE06, relaxed": 3.83}, {"member": "cell 2, site 106", "r²SCAN": 3.0, "HSE06": 3.54, "DD-PBE0": 4.47, "HISS": 4.5, "HSE06, relaxed": 3.55}, {"member": "cell 3, site 94", "r²SCAN": 3.14, "HSE06": 3.65, "DD-PBE0": 4.58, "HISS": 4.47, "HSE06, relaxed": 3.65}, {"member": "cell 4, site 139", "r²SCAN": 3.35, "HSE06": 3.92, "DD-PBE0": 4.9, "HISS": 4.97, "HSE06, relaxed": 3.96}, {"member": "cell 5, site 141", "r²SCAN": 3.7, "HSE06": 4.25, "DD-PBE0": 5.19, "HISS": 5.18, "HSE06, relaxed": 4.24}, {"member": "cell 6, site 146", "note": "Its defect led to a lower form of the cell.", "r²SCAN": 2.91, "HSE06": 3.44, "DD-PBE0": 4.39, "HISS": 4.45, "HSE06, relaxed": 3.44}, {"member": "cell 7, site 114", "note": "Its defect led to a lower form of the cell.", "r²SCAN": 2.54, "HSE06": 3.02, "DD-PBE0": 3.88, "HISS": 3.66, "HSE06, relaxed": 3.03}], "agreement": {"margin": 0.05, "all methods": {"on_each_member's_sign": {"agree": 7, "disagree": 0}, "on_each_pair's_order": {"agree": 18, "disagree": 0, "too_close_to_tell": 3}}, "HSE06 against r²SCAN": {"on_each_member's_sign": {"agree": 7, "disagree": 0}, "on_each_pair's_order": {"agree": 21, "disagree": 0}, "mean_difference": 0.531, "mean_absolute_difference_as_percent_of_the_mean_size": 17.0, "mean_absolute_difference_in_changes_between_members_as_percent_of_their_mean_size": 7.7}, "DD-PBE0 against r²SCAN": {"on_each_member's_sign": {"agree": 7, "disagree": 0}, "on_each_pair's_order": {"agree": 21, "disagree": 0}, "mean_difference": 1.46, "mean_absolute_difference_as_percent_of_the_mean_size": 46.7, "mean_absolute_difference_in_changes_between_members_as_percent_of_their_mean_size": 15.9}, "HISS against r²SCAN": {"on_each_member's_sign": {"agree": 7, "disagree": 0}, "on_each_pair's_order": {"agree": 18, "disagree": 0, "too_close_to_tell": 3}, "mean_difference": 1.43, "mean_absolute_difference_as_percent_of_the_mean_size": 45.6, "mean_absolute_difference_in_changes_between_members_as_percent_of_their_mean_size": 43.2}, "HSE06, relaxed against r²SCAN": {"on_each_member's_sign": {"agree": 7, "disagree": 0}, "on_each_pair's_order": {"agree": 21, "disagree": 0}, "mean_difference": 0.539, "mean_absolute_difference_as_percent_of_the_mean_size": 17.2, "mean_absolute_difference_in_changes_between_members_as_percent_of_their_mean_size": 9.7}}}, {"quantity": "the formation energy at charge +1, in eV", "methods_and_checks": ["Plane-wave PAW DFT in our DFT code, in periodic amorphous cells of about 72 metal atoms that a learned potential quenched and r²SCAN relaxed. r²SCAN found the structures, and the hybrids are single points there. DD-PBE0 has 1/ε∞ of exact exchange, and HISS is a double range-separated hybrid. Each site is an O that was chosen for having the largest share of its cell's highest filled level in r²SCAN. \"HSE06, relaxed\" is no single point, but has each structure converged again in HSE06. At each charge DFT relaxed starting structures about the site. Where a first round of those gave a form of the wanted sort, with an even number of electrons, a learned potential proposed more. The lowest form of that sort was taken, which needn't be the lowest in the cell. Where hops were searched, it then settled, step by step, into any lower minimum that it reaches with its charge kept, either over less than 0.2 eV or, if that minimum is no hop away, by a way no higher than its lowest hop. The film wasn't annealed about it. No atom comes or goes, and charge 0 is the perfect film. At +2 two O are bonded, as a peroxide. The first starts lay within about 3.5 Å of the chosen O, and were followed wherever they relaxed to. At +1 one hole is trapped, within 4.2 Å of the chosen O, and may lie on other atoms. A single hole counts as trapped if two atoms have at least 0.45 of its spin in r²SCAN, by Hirshfeld's moments. r²SCAN tends to spread a hole, and to distort the film too little about it. It may find none where a hybrid would, and the hybrids' single points may bind one too weakly. That, or a missed form, would make the correlation energy U too low. So a hole was also relaxed in HSE06 directly, with the metals pushed back from one O near the defect, and the spin set there. It began from r²SCAN's lowest minimum, or from the form with no hole, and r²SCAN's starts may include its result. In \"HSE06, relaxed\", levels and comparisons between sites take the lower of the two forms, unless that hole went over 4.2 Å away. Where it's over 0.1 eV the lower, those comparisons leave out the other methods' values that involve this charge, as a film's means always do. They leave out those values in every method where HSE06's hole didn't stay at the defect, and r²SCAN's lies over 0.2 eV above one that spread or went elsewhere. A formation energy has the Fermi level at the same method's conduction edge and has Kumagai and Oba's correction for a charge's images. A level (q/q′) is the Fermi level at which those charges' lowest forms tie. Unless they say otherwise, levels are counted from the same method's conduction edge in the perfect cell, with its atoms at rest, so a positive one is in the band. The valence edge is that cell's highest filled level, and a level under it means that the holes would rather be in the band. Two charges' forms may lie at different places, and what is calculated from both then includes the energy of that move. A site that has no such form, as one that traps nothing, has no value. At 30 sites of ten such defects in three compositions, r²SCAN's search was repeated with up to twice the starts and other random shakes. Of their 55 forms, 51 kept their energy within 0.05 eV. The other four differed by 0.3 to 0.5 eV (20 to 35% of r²SCAN's mean gap), two each way, so a search can miss a lower form. In cells four times as large, relaxed again in r²SCAN at the lower cutoff and with no new search, 55 formation energies moved by 0.13 eV, and 39 levels by 0.12 (root mean squares; both about 9% of that gap). Those of charged added O, of two holes and of two trapped electrons moved by up to 0.5. One lone hole spread further there. At the same structures, 16 r²SCAN levels differed in VASP by 0.04 eV, and 47 formation energies by 0.08 (root mean squares; 3 and 6% of that gap). From each method's conduction edge, 27 two-electron levels of added O, and of N, F or Cl in an O's place, lay on average 0.60 eV higher in r²SCAN than in the RPA with G₀W₀'s edge, and 0.42 higher in HSE06 (20 and 14% of G₀W₀'s gap). DD-PBE0's and HISS's differed from the RPA's by 2 and 4% of it (root mean squares). No energy or level of this defect in an amorphous film was compared with a measurement, so those and their trends with composition are unchecked. We found no sound measured energy of a peroxide of In, Ga or Zn. In crystals, the enthalpies of making Li₂O₂, SrO₂ and BaO₂ from their metals' oxides and O₂ were compared with measured ones, at 298 K and with r²SCAN's harmonic modes. HSE06's were too high by 0.29 eV for each added O (a root mean square; 49% of their size), which misses our bar of 0.2 eV, DD-PBE0's by 49%, HISS's by 41% and r²SCAN's by 27%. HSE06's changes between metals were off by 17% of the measured changes, within our bar of 50%. In crystalline β-Ga₂O₃ a spin resonance is put down to a hole that traps itself on one O, though that is disputed. r²SCAN's search found none there, which is a miss. HSE06's direct relaxation was added after that, and so doesn't count, but traps one, with its level 0.14 eV (3% of the gap) over the valence edge. HSE06's gap of amorphous InGaZnO₄ is 21% under measured ones, and DD-PBE0's and HISS's are 8 to 9% over."], "members": [{"member": "cell 1, site 112", "r²SCAN": 1.44, "HSE06": 1.99, "DD-PBE0": 2.5, "HISS": 2.59, "HSE06, relaxed": 1.97}, {"member": "cell 2, site 106", "HSE06, relaxed": 2.25}, {"member": "cell 3, site 94", "HSE06, relaxed": 2.14}, {"member": "cell 4, site 139", "HSE06, relaxed": 2.27}, {"member": "cell 5, site 141", "r²SCAN": 1.89, "HSE06": 2.39, "DD-PBE0": 2.86, "HISS": 2.83, "HSE06, relaxed": 2.35}, {"member": "cell 6, site 146", "note": "Its defect led to a lower form of the cell.", "r²SCAN": 1.49, "HSE06": 2.23, "DD-PBE0": 2.73, "HISS": 2.73, "HSE06, relaxed": 2.04}, {"member": "cell 7, site 114", "note": "Its defect led to a lower form of the cell.", "r²SCAN": 1.98, "HSE06": 2.43, "DD-PBE0": 2.87, "HISS": 2.79, "HSE06, relaxed": 2.39}], "agreement": {"margin": 0.05, "all methods": {"on_each_member's_sign": {"agree": 4, "disagree": 0}, "on_each_pair's_order": {"agree": 4, "disagree": 0, "too_close_to_tell": 2}}, "r²SCAN against HSE06, relaxed": {"on_each_member's_sign": {"agree": 4, "disagree": 0}, "on_each_pair's_order": {"agree": 4, "disagree": 0, "too_close_to_tell": 2}, "mean_difference": -0.488, "mean_absolute_difference_as_percent_of_the_mean_size": 22.3, "mean_absolute_difference_in_changes_between_members_as_percent_of_their_mean_size": 31.2}, "HSE06 against HSE06, relaxed": {"on_each_member's_sign": {"agree": 4, "disagree": 0}, "on_each_pair's_order": {"agree": 5, "disagree": 0, "too_close_to_tell": 1}, "mean_difference": 0.0725, "mean_absolute_difference_as_percent_of_the_mean_size": 3.3, "mean_absolute_difference_in_changes_between_members_as_percent_of_their_mean_size": 32.5}, "DD-PBE0 against HSE06, relaxed": {"on_each_member's_sign": {"agree": 4, "disagree": 0}, "on_each_pair's_order": {"agree": 5, "disagree": 0, "too_close_to_tell": 1}, "mean_difference": 0.552, "mean_absolute_difference_as_percent_of_the_mean_size": 25.3, "mean_absolute_difference_in_changes_between_members_as_percent_of_their_mean_size": 41.4}, "HISS against HSE06, relaxed": {"on_each_member's_sign": {"agree": 4, "disagree": 0}, "on_each_pair's_order": {"agree": 5, "disagree": 0, "too_close_to_tell": 1}, "mean_difference": 0.547, "mean_absolute_difference_as_percent_of_the_mean_size": 25.0, "mean_absolute_difference_in_changes_between_members_as_percent_of_their_mean_size": 64.3}}}]}